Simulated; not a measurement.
{"formula": "SrCa3Hf4O12", "space_group": "Pm", "property": "point defect", "of": {"defect": "N on O's site", "site": ["O", "2c", 0.6947, 0.3063, 0.6648]}, "method": {"name": "HSE06 supercell at one k-point, with the atoms held where r²SCAN left them after a search in PBEsol, and corrected for its size", "program": "VASP 6.6.1, with our DFT code for the band gap and the permittivities, and pydefect 0.10.1 for the correction"}, "notes": ["The remaining notes are on the crystal's structure and ground state.", "The gap in r²SCAN is typically 20 to 30% too narrow, by our tests."], "caution": "Some of these results are doubtful; see the notes after them.", "structure": {"cell": {"a": 5.61, "b": 8.022, "c": 5.752, "beta": 89.91}, "sites": [["Sr", "1a", -0.0015, 0, -0.0039], ["Ca", "1a", 0.4754, 0, 0.5063], ["Ca", "1b", 0.4986, 0.5, 0.415], ["Ca", "1b", 0.9782, 0.5, 0.9064], ["Hf", "2c", 0.4884, 0.2531, 0.9591], ["Hf", "2c", 0.9896, 0.2522, 0.4565], ["O", "1a", 0.5664, 0, 0.9201], ["O", "1a", 0.8894, 0, 0.4405], ["O", "1b", 0.0891, 0.5, 0.4894], ["O", "1b", 0.3858, 0.5, 1.0015], ["O", "2c", 0.1965, 0.2093, 0.7491], ["O", "2c", 0.2914, 0.1982, 0.2582], ["O", "2c", 0.6947, 0.3063, 0.6648], ["O", "2c", 0.7904, 0.3024, 0.1591]], "relaxed_in": "r²SCAN", "starting_structure": "a calculated one from the Materials Project"}, "values": {"host_band_gap_eV": 6.07, "stable_charges": [3, 2, 0, -1], "further_charges_may_be_stable": true, "transition_levels": [{"charges": "+3/+2", "above_valence_band_eV": 1.49, "below_conduction_band_eV": 4.58}, {"charges": "+2/0", "above_valence_band_eV": 1.79, "below_conduction_band_eV": 4.28}, {"charges": "0/-1", "above_valence_band_eV": 2.26, "below_conduction_band_eV": 3.81}]}, "ground_state": {"method": "r²SCAN", "program": "our DFT code", "energy_above_hull_meV_per_atom": 8, "magnetic_order": "none"}, "notes_on_the_results": {"notes": ["Charges from +3 to −1 were calculated, in a supercell of 80 atoms whose images lie 11.2 Å apart. There, at one mean-value k-point, away from Γ, VASP relaxed 21 defect structures with PBEsol, and then, with r²SCAN, the best at each charge that the defect held. A relaxation stops, often at its first step in the second functional, once it is predicted to gain under 4 meV more in the first or 8 meV in the second, and that gain is counted. One that runs out of steps may have up to 50 meV left. The size correction (after Kumagai and Oba) uses a static permittivity of 24 to 37 by axis. Of three sites it is on the one that is lowest at a charge of −1, by 0.04 and 0.14 eV in PBEsol. Its other charges were started only there, and on another site its levels may differ. Of the eight sites that O has, only three were calculated.", "VASP then ran HSE06 on five of the defect's structures and on the perfect cell, with the atoms held. Those are the states that were stable in r²SCAN or might become so, and the hybrid hasn't tested any other charge. The valence-band top is the perfect cell's highest level, moved by r²SCAN's step from its k-point to the true top, and the gap of 6.1 eV is HSE06's by our DFT code. These values leave out spin–orbit coupling, which narrows the ground state's gap by 0.08 eV.", "As the Fermi level rises through the gap, the defect's charge goes from +3 to +2, then 0, then −1. (+3/+2) lies 1.49 eV above the valence-band top and 4.58 eV below the conduction-band bottom. (+2/0) lies 1.79 eV above the valence-band top and 4.28 eV below the conduction-band bottom. It takes more than one electron at once, but there the charge +1 lies 0.01 eV higher, so near that a negative U isn't shown. (0/−1) lies 2.26 eV above the valence-band top and 3.81 eV below the conduction-band bottom.", "Counting from the valence-band top, the study from r²SCAN's energies, in the same gap, has (+3/+2) at 1.51 eV; (+2/+1) at 1.52 eV; (+1/0) at 1.77 eV; (0/−1) at 2.26 eV.", "At a charge of −1, it has 2 Hf at 2.03 Å and 1 Ca at 2.40 Å, where O had 2 Hf at 2.09 Å and 1 Ca at 2.39 Å. At a charge of 0, with one unpaired electron and 77% of the atoms' spin on one N, it has 2 Hf at 2.15 Å and 2 Ca at 2.48 to 2.61 Å, where O had 2 Hf at 2.09 Å and 2 Ca at 2.39 to 2.62 Å. At a charge of +2, with one unpaired electron and 63% of the atoms' spin on one N, it has 1 O at 1.40 Å, 1 Hf at 2.21 Å and 1 Ca at 2.52 Å, where O had 2 Hf at 2.09 Å and 1 Ca at 2.39 Å (of which 1 Hf is now 2.34 Å away), and lies 0.4 Å off the site, and one O atom has moved 1.2 Å towards the defect's site. At a charge of +3, with two unpaired electrons and 87% of the atoms' spin on one N and one O, it has 1 O at 1.29 Å and 1 Ca at 2.54 Å, where O had 2 Hf at 2.09 Å and 1 Ca at 2.39 Å (of which 2 Hf are now 2.38 Å away), and lies 0.3 Å off the site, and one O atom has moved 1.5 Å towards the defect's site.", "At a charge of +3, HSE06 leaves a force of 1.4 eV/Å, net of any in the perfect cell, on an atom, so that state might gain up to some tenths of an eV by relaxing.", "No charge more positive than +3 was calculated, though it may reach one, so a level may be missing. Each charge's spin was chosen at a k-point that splits degenerate levels, and in PBEsol unless another came close there, so a higher one may be the true one. Only the nearest neighbours are listed, so longer bonds may be left out.", "HSE06 often makes so wide a gap too narrow, by a few tenths of an eV or, in the widest, by over 2 eV, so levels may lie further from one edge or both than is given, and one just inside the true gap may be missed."], "on_the_method": {"known_error": "Only two deep acceptors' levels were checked, which were 0.06 and 0.13 eV deeper than measured."}}, "run_times": {"this_property": ["Our DFT code, r²SCAN single point (20 atoms, 36 k-points): 23 s on 4 vCPUs (Intel Xeon).", "Our DFT code, HSE06 single point with band energies (20 atoms, 24 k-points, bands at 1 k-point): 90 s on 16 vCPUs (Intel Xeon).", "Our DFT code, r²SCAN single point with band energies (20 atoms, 84 k-points, bands at 4 k-points): 39 s on 4 vCPUs (Intel Xeon).", "Our DFT code, r²SCAN DFPT Γ-point phonons, permittivity and Born charges with their ground state (20 atoms, 36 k-points, further k-points of its own for the field's response): 93 s on 16 vCPUs (AMD EPYC).", "pydefect, finite-size charge corrections, 27 runs: 2 to 3 s each on 4 vCPUs, summing to 58 s.", "Its runs, timed or not, include those on the perfect crystal, and the semilocal search for the defect's structures."]}}